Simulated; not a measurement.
{"formula": "Ca2Co6P5", "space_group": "I4/mmm", "property": "relaxed structure and formation energy", "method": {"name": "r²SCAN", "program": "dft", "known_error": "On magnetic metals in our tests, it missed measured formation enthalpies by 0.08 eV per atom and volumes by 2% on average. Its competing phases and elements may have used any of our builds. Put on one zero, their energies agreed within 0.13 meV per atom in nine of ten, but about one magnetic run in fifty ended in another state."}, "notes": ["A learned potential took the relaxation's first steps, and DFT finished it. No distortion of lower symmetry was looked for, except any that an order of spins or orbitals brings, so the crystal may be unstable against one.", "The hull is built from a list of measured and predicted phases of these elements, in the same method. Most of those were relaxed by a learned potential and then loosely by DFT, which in a few left the potential's cell as it was.", "In our tests the cohesive energies of 22 transition metals missed by 0.4 eV per atom on average, and a compound carries its elements' errors in proportion.", "The states at the Fermi level are averaged over about 0.1 eV.", "A label such as Co1 counts that element's sites, in the structure's order.", "The formation energy is relative to fcc Ca, ferromagnetic fcc Co (lower in r²SCAN than its usual form) and black P (measured enthalpies usually start from red P or else from white P, which lies higher).", "Our list of phases has no other structure of this formula, so none was compared.", "r²SCAN puts the magnetic metals Cr, Fe and Co too low in energy beside many of their compounds, so one that has been made can seem unstable, most of all where that element is among its competing phases. In our tests, the formation energies of CoSb, Co₂P, Zr₂Co, HfCo₂, FeGe, FeSi and Cr₃Si lay about 0.1 to 0.2 eV per atom above measured ones, but those of Pt's alloys with Cr or Fe (CrPt₃, FePt, FePt₃ and Fe₃Pt) lay about as far below.", "r²SCAN can give a metal moments that are too large, or that the real one lacks, and can choose the wrong order."], "caution": "Some of these results are doubtful; see the notes after them.", "structure": {"cell": {"a": 3.745, "c": 24.58}, "sites": [["Ca", "4e", 0, 0, 0.1508], ["Co", "4d", 0, 0.5, 0.25], ["Co", "8g", 0, 0.5, 0.052], ["P", "2a", 0, 0, 0], ["P", "4e", 0, 0, 0.2962], ["P", "4e", 0, 0, 0.402]], "relaxed_in": "r²SCAN", "before_relaxation": {"source": "a calculated one from the Open Quantum Materials Database", "space_group": "I4/mmm", "cell": {"a": 3.767, "c": 24.398}, "sites": [["Ca", "4e", 0, 0, 0.151], ["Co", "4d", 0, 0.5, 0.25], ["Co", "8g", 0, 0.5, 0.0526], ["P", "2a", 0, 0, 0], ["P", "4e", 0, 0, 0.2977], ["P", "4e", 0, 0, 0.4004]]}}, "values": {"formation_energy_eV_per_atom": -0.744, "energy_above_hull_meV_per_atom": 21, "cohesive_energy_eV_per_atom": 4.55, "band_gap_eV": 0.0, "states_at_fermi_level_per_eV_per_atom": 0.44, "unenhanced_sommerfeld_coefficient_mJ_per_K2_per_mol_of_atoms": 1.03, "density_g_per_cm3": 5.67, "volume_Å3_per_atom": 13.26, "magnetic_order": "antiferromagnetic", "kind_of_order_is_decided_in_this_method": false, "net_moment_μB_per_formula_unit": 0.0, "dimensions_of_bonding": 3, "is_polar": false, "nearest_neighbours_Å": {"Co–P": 2.19, "Ca–P": 2.95}, "neighbours": {"Ca": "8 P at 2.95 Å [distorted CaP₈ cube; 1 more P at 3.57 Å]", "Co1": "4 P at 2.19 Å and 4 Co at 2.65 Å [CoP₄ tetrahedron, angles 106 to 118°]", "Co2": "4 P (2 at 2.19 and 2 at 2.27 Å) and 5 Co (1 at 2.56 and 4 at 2.65 Å) [CoP₄ tetrahedron, angles 107 to 118°]", "P1": "8 Co at 2.27 Å", "P2": "4 Co at 2.19 Å, 1 P at 2.60 Å and 4 Ca at 2.95 Å", "P3": "4 Co at 2.19 Å, 1 P at 2.60 Å and 4 Ca at 2.95 Å"}, "shortest_distances_of_other_pairs_Å": {"Ca–Co": 3.07, "Ca–Ca": 3.74}, "lowest_mixture_of_other_formulas": [{"formula": "CaCo2P2", "space_group": "I4/mmm", "share_of_atoms": 0.769, "formation_energy_eV_per_atom": -0.858, "structure_is_from": "the Materials Project"}, {"formula": "Co2P", "space_group": "Fm-3m", "share_of_atoms": 0.231, "formation_energy_eV_per_atom": -0.455, "structure_is_by_analogy": true}], "energy_above_that_mixture_meV_per_atom": 21}, "notes_on_the_results": {"notes": ["Through its 8 P, Ca shares faces with 4 Ca, edges with 4 Ca and 8 Co, and corners with 16 Co. Through its 4 P, Co1 shares edges with 4 Ca and 4 Co, and corners with 8 Ca and 4 Co (Co–P–Co 118°). Through its 4 P, Co2 shares edges with 2 Ca and 5 Co, and corners with 4 Ca and 10 Co (Co–P–Co 109 to 180°).", "The Co₂P in the mixture lies 50 meV per atom below a measured form, which is in space group Pnma (COD 9009202).", "The relaxed crystal is itself among the listed phases, one from OQMD.", "The magnetic order is undecided, since the lowest states are too close to rank with confidence."]}, "run_times": {"relaxation_and_ground_state": ["The learned potential PET-OMat, first guess at the structure, which DFT may not use (13 atoms): 9 s on 4 vCPUs (AMD EPYC).", "r²SCAN single point, 3 runs (13 atoms): from 9 s (256 k-points, light settings) to 17 s (256 k-points, spin-polarised, light settings) on 4 vCPUs (AMD EPYC), summing to 40 s.", "r²SCAN single point, 9 runs (spin-polarised): from 11 s (13 atoms, 392 k-points, light settings) to 5.5 min (26 atoms, 256 k-points) on 16 vCPUs (AMD EPYC), summing to 10 min.", "r²SCAN relaxation, 2 runs (spin-polarised): 18 s (13 atoms, 200 k-points, 6 steps) and 31 s (26 atoms, 100 k-points, 5 steps) on 16 vCPUs (AMD EPYC).", "r²SCAN single point (13 atoms, 256 k-points, spin-polarised, light settings): 2.5 min on 4 vCPUs (AMD EPYC).", "r²SCAN single point (26 atoms, 128 k-points, spin-polarised, light settings): 49 s on 16 vCPUs (AMD EPYC).", "r²SCAN single point with band energies (26 atoms, 256 k-points, bands at 96 k-points, spin-polarised): 69 s on 16 vCPUs (AMD EPYC).", "Together these used 3.6 vCPU-hours."]}}